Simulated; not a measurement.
{"property": "capture of carriers at a defect's level", "host": "zinc-blende ZnSe", "formula": "ZnSe", "space_group": "F-43m", "defect": "As on a site of Se", "symbol": "As_Se", "level": "(0/-1)", "series": ["Capture at the levels of As_Se in zinc-blende ZnSe", "Capture at the (0/-1) level of As_Se in zinc-blende ZnSe, alone and with a neighbouring defect", "Capture at the (0/-1) level of defects on a site of Se in zinc-blende ZnSe", "Capture at the (0/-1) level of As on an anion's site, in several hosts"], "method": "Every value is calculated by DFT, and not measured, in our plane-wave PAW DFT code. Each is under its method's name: the screened hybrid HSE06; DD-r²SCAN, which is r²SCAN with a share of 1/ε∞ = 0.156 of unscreened exact exchange; the middle-range hybrid HISS; or plain r²SCAN, whose gap is too narrow. The cell has 216 sites, on r²SCAN's lattice, with one mean-value k-point and smooth cutoffs centred on 300 eV (HSE06 and HISS) and 390 eV (DD-r²SCAN and r²SCAN). The defect's runs and the band edges take large frozen cores for Se. Each charge's start came from a search of many sites, shapes and spins in r²SCAN and HSE06. HSE06 relaxed those starts. To find two states that a downhill path joins, one charge's structure is then given the other charge and relaxed. Each method relaxed both states at those spins, and followed each along the line through the minima, with closed shells kept unpolarised. Lower electronic states were searched for at both minima's structures, and not at the other points. The points take a looser SCF tolerance than the default, which moved a test's energy by under 0.2 meV. Where the carrier leaves its orbital on the defect, the difference of the two curves is extended as a straight line. Levels have Kumagai and Oba's correction (Phys. Rev. B 89, 195205), and count from that method's own band edges. The ions beyond the cell are added, as a second vibration that a point charge displaces, to the relaxation energies, Huang–Rhys factors, light, barriers and cross-sections. Cross-sections follow Alkauskas, Yan and Van de Walle (Phys. Rev. B 90, 075202), on each method's anharmonic curves. All take HSE06's electron–phonon coupling with the bands within 26 meV of the edge, uncorrected for the cell's charge, and a point charge's Sommerfeld factor at HSE06's harmonic mean mass. That analysis is by our own code. There is no spin–orbit coupling, dispersion term, vibrational entropy or narrowing of the gap by vibrations.", "lab_check": {"result": "This kind missed most of the marks that were set before it was compared with measurements. Only its levels passed. The figures are HSE06's, mostly for Si, Ge and GaN, and no gate oxide or silicon nitride was checked.", "levels": "Passed in HSE06 and DD-r²SCAN, and missed in the other two. 55 of 57 were found, and missed by 0.13 eV on average (10% of the gap), and by up to 0.67. DD-r²SCAN's missed by 0.13, HISS's by 0.18 and r²SCAN's by 0.28. Differences within a host missed by 0.14 eV, which is 90% of their mean size, though those over 0.2 eV had the right sign in 93% of pairs. The only three in oxides (Ga₂O₃ and ZnO) were all about 0.4 eV too shallow (34 to 71% of their depth). HSE06's gaps of GaN and AlN are 8% too narrow, and the other hybrids' 5 to 16% too wide. Oxides' gaps may be further off.", "relaxation_energies": "Missed. 20 were too large by 0.17 eV on average (53% of the measured mean), as an offset and not a factor, and the other hybrids' were larger still. In GaN about 0.07 eV of that comes from how the measured ones are defined. Changes within a host were good to 28%, and those over 0.1 eV had the right sign in 96% of pairs. Ten phonon energies were 37% too low, largely as they leave out the ions beyond the cell.", "light": "Missed. All 16 energies were too low, by 0.45 eV on average (17%; DD-r²SCAN's missed by 12% and HISS's by 11%) and by up to 1.3 in ZnO, though changes over 0.2 eV within a host all had the right sign. Ten widths in GaN were within 11% on average, but their order was unreliable.", "cross_sections": "Missed badly. 30 of 44 got a value. The 16 that release under three times their relaxation energy were off by a median factor of 10, and by up to 10⁵. The other 14 were off by a median factor of about 6,000, and by up to 10¹⁰ or more, nearly all too low, as were all 7 at attractive centres.", "barriers": "Missed. The cross-sections' own had a value for only 11, which missed by 0.02 eV on average, or as much as their size. Of the 16 classical barriers on the curves, 8 were under 0.1 eV, and the rest were 0.12 to 2.3 eV. So a high barrier or a small cross-section here doesn't show that the real capture is slow."}, "known_error": "A random sample, of 69 levels of 25 defects, was repeated in HSE06 in a cell about twice as large, at one k-point. In gaps over 2 eV the levels moved by 0.3% of the gap on average, the relaxation energies by 1.5% of their mean and the barriers by 5% of theirs. In narrower gaps those were 1.3%, 7% and 27%, the last mostly in a few cases. Cross-sections typically moved under twofold, but at worst by over 10⁵ (in Ge). By the later, fuller set of those repeats, about one in nine distances between the minima, and one in seven Huang–Rhys factors, moved by 10% or more. Searching 26 crossings in all coordinates changed their barriers by about 20% of their mean, and lowered 5 by over 0.1 eV. In a small cell, VASP's HSE06 repeated 172 sums of the two relaxation energies to 0.3% of their mean in the wider gaps, and to 0.5% in the narrower. In one more it ended in another electronic state, and was 55% higher. A barrier that rests on an extended curve is rough. Searching 47 defects again, with three times the random moves, found a state that was over 0.1 eV lower at 5 of their 154 stable charges (3%), all in oxides.", "definitions": "Q is the mass-weighted distance along the straight line from the higher charge's minimum (x = 0) to the lower's (x = 1). A charge's relaxation energy is its energy at the other's structure above its own minimum. Its phonon energy is from the cell's curvature along Q about that minimum, and its Huang–Rhys factor counts the phonons in its relaxation. A barrier on the curves is the least classical energy at which the two states meet, with the carrier at its band's edge. Tunnelling or a crossing off the line can make a real activation energy far lower, and a repulsive centre's field adds to it. Marcus's is (released − λ)²/4λ, for the mean relaxation energy λ, where the two are within twofold. A capture is inverted if it releases more than the final charge's relaxation energy. Light's energies are vertical ones, between the level and that band's edge. They're given where they lie in the gap and both charges keep the carrier on the defect, and don't show that it glows. A width is at half height, for a Gaussian. It takes one vibration along the line for all those in the cell, and so is narrower than they would give wherever soft and stiff ones both take part. A cross-section is for direct capture by many phonons alone, into one final structure, and is the coefficient over √(3kT/m), with the density-of-states mass. It leaves out capture through excited or hydrogen-like states, other vibrations, Auger capture and light, so a real one can be far larger. The carrier is taken to be in its band, though many oxides trap holes by themselves. A host's atom between the sites, with an empty site beside it, has sometimes just swung aside by about 1 Å, with its bonds whole. A small v is a vacancy.", "notes_with_values_in_HSE06_unless_they_name_another_method": ["Some of these results are doubtful; see the notes after them."], "band_gap_eV": {"HSE06": 2.42, "DD-r²SCAN": 2.81, "HISS": 2.86, "r²SCAN": 1.87}, "level_above_valence_band_eV": {"HSE06": 0.57, "DD-r²SCAN": 0.71, "HISS": 0.76, "r²SCAN": 0.3}, "distance_between_the_minima_u½Å": {"HSE06": 2.89, "DD-r²SCAN": 2.9, "HISS": 3.09, "r²SCAN": 2.25}, "longest_move_of_an_atom_Å": {"HSE06": 0.18, "DD-r²SCAN": 0.19, "HISS": 0.23, "r²SCAN": 0.11}, "part_of_each_relaxation_energy_from_ions_beyond_the_cell_eV": 0.06, "states": [{"charge": 0, "net_spin_μB": 1, "structure_in_HSE06": "One As lies on a 4-fold site of Se, with 4 Zn at 2.40 to 2.63 Å.", "relaxation_is_a_rough_one_from_an_extended_curve_in": "r²SCAN", "relaxation_energy_eV": {"HSE06": 0.29, "DD-r²SCAN": 0.31, "HISS": 0.41, "r²SCAN": 0.17}, "phonon_energy_meV": {"HSE06": 15, "DD-r²SCAN": 16, "HISS": 16, "r²SCAN": 13}, "Huang_Rhys_factor": {"HSE06": 17.0, "DD-r²SCAN": 18.0, "HISS": 23.0, "r²SCAN": 11.0}}, {"charge": -1, "net_spin_μB": 0, "structure_in_HSE06": "One As lies on a 4-fold site of Se, with 4 Zn at 2.36 Å.", "relaxation_energy_eV": {"HSE06": 0.46, "DD-r²SCAN": 0.49, "HISS": 0.61, "r²SCAN": 0.23}, "phonon_energy_meV": {"HSE06": 22, "DD-r²SCAN": 23, "HISS": 25, "r²SCAN": 17}, "Huang_Rhys_factor": {"HSE06": 20.0, "DD-r²SCAN": 21.0, "HISS": 24.0, "r²SCAN": 12.0}}], "electron_capture": {"reaction": "As_Se(0) + e⁻ → As_Se(-1)", "centre": "neutral", "energy_released_eV": {"HSE06": 1.85, "DD-r²SCAN": 2.09, "HISS": 2.1, "r²SCAN": 1.57}, "Marcus's_barrier_eV": {"HSE06": 1.45, "DD-r²SCAN": 1.8, "HISS": 1.26, "r²SCAN": 2.39}, "emitted_light_eV": {"HSE06": 1.39, "DD-r²SCAN": 1.6, "HISS": 1.5, "r²SCAN": 1.35}, "its_width_at_0_K_eV": {"HSE06": 0.24, "DD-r²SCAN": 0.25, "HISS": 0.28, "r²SCAN": 0.17}, "absorbed_light_that_frees_the_carrier_eV": {"HSE06": 2.14, "DD-r²SCAN": 2.4, "HISS": 2.51}, "doubts_on_the_cross_section": "In HSE06 the capture releases over three times its relaxation energy, where one vibration gives far too little, and other routes usually take over. The coupling along the line is very weak, as it is where symmetry forbids it, so other vibrations, or a band just past the edge, may carry the capture.", "direct_multiphonon_cross_section_at_300_K_cm²": {"HSE06": "under 1e-24", "DD-r²SCAN": "under 1e-24", "HISS": "under 1e-24", "r²SCAN": "under 1e-24"}, "in_HSE06": {"coupling_eV_per_u½Å": 0.0005, "coupling_taken_at": "As_Se(0)", "Sommerfeld_factor_at_300_K": 1.0}}, "hole_capture": {"reaction": "As_Se(-1) + h⁺ → As_Se(0)", "centre": "attractive", "energy_released_eV": {"HSE06": 0.57, "DD-r²SCAN": 0.71, "HISS": 0.76, "r²SCAN": 0.3}, "barrier_rests_on_an_extended_curve_in": "HSE06, DD-r²SCAN, HISS and r²SCAN", "barrier_on_the_curves_eV": {"HSE06": 0.08, "r²SCAN": 0.03}, "Marcus's_barrier_eV": {"HSE06": 0.03, "DD-r²SCAN": 0.06, "HISS": 0.03, "r²SCAN": 0.01}, "emitted_light_eV": {"HSE06": 0.28, "DD-r²SCAN": 0.41, "HISS": 0.35}, "absorbed_light_that_frees_the_carrier_eV": {"HSE06": 1.03, "DD-r²SCAN": 1.2, "HISS": 1.37, "r²SCAN": 0.53}, "doubts_on_the_cross_section": "A value over 4.6e-14 cm² passes what s-wave scattering allows at 300 K, so it only shows that the capture is very fast.", "direct_multiphonon_cross_section_at_300_K_cm²": {"HSE06": 8.8e-14, "DD-r²SCAN": 6.8e-15, "HISS": 4.8e-14, "r²SCAN": 3.3e-13}, "its_range_among_the_hybrids_in_decades": 1.1, "in_HSE06": {"coupling_eV_per_u½Å": 0.026, "coupling_taken_at": "As_Se(0)", "Sommerfeld_factor_at_300_K": 9.2, "coefficient_at_300_K_cm³_per_s": 1.1e-06, "cross_section_cm²": {"150 K": 5.9e-14, "450 K": 1e-13}, "its_activation_energy_near_300_K_eV": 0.01}}, "agreement_between_methods": {"the_level_lies": {"in the gap's lower half": "HSE06, DD-r²SCAN, HISS and r²SCAN"}, "the_lower_barrier_on_the_curves_is": {"the hole's": "HSE06, DD-r²SCAN, HISS and r²SCAN"}, "the_electron's_capture_is": {"inverted": "HSE06, DD-r²SCAN, HISS and r²SCAN"}, "the_hole's_capture_is": {"inverted": "HSE06, DD-r²SCAN, HISS and r²SCAN"}, "range_of_λ_among_the_hybrids_as_percent_of_its_mean": 31}, "atoms_in_HSE06": {"orbital_that_takes_the_carrier": "By Löwdin's projections at x = 0.5 and one k-point, which can make like atoms differ, it has 48% on As1 (mostly p), 5% on Se4 (mostly p), 5% on Zn4 (mostly p) and 5% on Se6 (mostly p), and 5% on the half of the atoms that is furthest from the defect.", "bonds_and_near_distances_that_change_most_Å_from_0_to_-1": ["Zn4–As1 2.629 → 2.362", "Se7–Zn4 2.426 → 2.492", "Se6–Zn4 2.435 → 2.492", "Se4–Zn4 2.435 → 2.492", "Zn3–As1 2.410 → 2.362", "Zn2–As1 2.409 → 2.362"], "columns": "atom | place at x = 0, in Å from the defect's middle | move to x = 1, in Å | moments at x = 0 and 1, in μB | Bader charges likewise", "nearest_atoms": ["As1 | 0.00 0.00 0.00 | -0.05 0.04 0.05 | 0.47 0.00 | -0.65 -0.84", "Zn1 | 1.33 1.49 -1.33 | -0.02 -0.08 0.02 | 0.02 0.00 | 0.77 0.76", "Zn2 | 1.32 -1.32 1.52 | -0.01 0.00 -0.10 | 0.02 0.00 | 0.77 0.76", "Zn3 | -1.52 -1.32 -1.32 | 0.10 0.00 0.01 | 0.02 0.00 | 0.77 0.76", "Zn4 | -1.53 1.49 1.53 | 0.11 -0.09 -0.11 | 0.12 0.00 | 0.79 0.76", "Se1 | -0.08 -2.76 -2.75 | 0.01 -0.04 -0.04 | 0.04 0.00 | -0.84 -0.86", "Se2 | 2.76 -2.76 0.08 | 0.03 -0.04 -0.01 | 0.04 0.00 | -0.84 -0.86", "Se3 | 2.81 0.04 2.92 | -0.02 -0.01 -0.02 | 0.00 0.00 | -0.85 -0.86", "Se4 | -0.02 2.86 2.87 | -0.04 0.03 0.03 | 0.04 0.00 | -0.84 -0.86", "Se5 | -2.92 0.04 -2.81 | 0.02 -0.01 0.02 | 0.00 0.00 | -0.85 -0.86", "Se6 | -2.87 2.86 0.02 | -0.03 0.03 0.04 | 0.04 0.00 | -0.84 -0.86", "Se7 | -2.89 0.01 2.88 | -0.01 0.05 0.01 | 0.03 0.00 | -0.84 -0.86"]}, "curves_in_HSE06": {"columns": "x | Q in u½Å | the cell's energy in eV above its own minimum, of As_Se(0) | of As_Se(-1). Brackets mark a point that the curve leaves out, as one charge's electrons are changing their state there or before it, and a dash one that wasn't obtained.", "points": ["-3.66 | -10.57 | 2.589 | (5.204)", "-2.62 | -7.56 | 1.383 | 3.560", "-1.66 | -4.79 | 0.582 | 2.176", "-0.77 | -2.23 | 0.132 | 1.098", "0.00 | 0.00 | 0.000 | 0.397", "0.25 | 0.72 | 0.015 | 0.233", "0.50 | 1.44 | 0.059 | 0.109", "0.75 | 2.17 | 0.133 | 0.028", "1.00 | 2.89 | (0.233) | 0.000", "1.56 | 4.51 | (0.496) | 0.171", "2.03 | 5.86 | (1.019) | 0.644", "2.45 | 7.09 | – | 1.449", "2.85 | 8.24 | – | 2.660"]}, "host_crystal": {"primitive_cell_Å": ["2.8333 -2.8333 0.0000", "-2.8333 0.0000 -2.8333", "2.8333 2.8333 0.0000"], "supercell_matrix": [[-3, 0, 3], [-3, 0, -3], [-3, -6, -3]], "nearest_image_Å": 17, "means_over_directions_in_r²SCAN": {"optical_permittivity": 6.41, "static_permittivity": 9.46, "mean_longitudinal_optical_phonon_meV": 31}, "masses_of_one_band_and_valley_in_HSE06": {"electron": {"density_of_states": 0.13, "harmonic_mean": 0.13}, "hole": {"density_of_states": 0.92, "harmonic_mean": 0.28}}}, "notes_on_the_results": {"notes_with_values_in_HSE06_unless_they_name_another_method": ["In HSE06, DD-r²SCAN and HISS the carrier changes its orbital on the defect between the minima. The curves keep to one orbital, so barriers beyond that change are less sure."]}, "run_times": ["HSE06 relaxation and search for lower electronic states in our DFT code, 3 runs (216 atoms): 29 to 37 s each on one H100.", "HSE06 in our DFT code: both charges' relaxations, the points of both curves, and the searches for lower electronic states (216 atoms): 376 s on one H100.", "HSE06 relaxation of the perfect supercell, and band edges in the primitive cell, in our DFT code (216 atoms): 13 s on one H100.", "HSE06 electron–phonon couplings with the band edges in our DFT code (216 atoms): 189 s on one H100.", "DD-r²SCAN in our DFT code: both charges' relaxations, the points of both curves, and the searches for lower electronic states (216 atoms): 580 s on one H100.", "DD-r²SCAN relaxation of the perfect supercell, and band edges in the primitive cell, in our DFT code (216 atoms): 17 s on one H100.", "HISS in our DFT code: both charges' relaxations, the points of both curves, and the searches for lower electronic states (216 atoms): 464 s on one H100.", "HISS relaxation of the perfect supercell, and band edges in the primitive cell, in our DFT code (216 atoms): 26 s on one H100.", "r²SCAN in our DFT code: both charges' relaxations, the points of both curves, and the searches for lower electronic states (216 atoms): 2,631 s on 32 vCPUs (AMD EPYC 9755).", "r²SCAN relaxation of the perfect supercell, and band edges in the primitive cell, in our DFT code (216 atoms): 52 s on 32 vCPUs (AMD EPYC 9755)."]}